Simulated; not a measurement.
{"formula": "Mg2SiO4", "space_group": "Fd-3m", "property": "Bader charges", "method": {"name": "r²SCAN, with Bader's analysis of the density", "program": "our DFT code", "known_error": "In our tests on over 100 crystals, our DFT code's and VASP's mean charges of an element differed by 0.01 e in the median, and by about 0.3 e at most, in perchlorates, where our DFT code's match a calculation with all the electrons."}, "notes": ["A Bader charge is not an oxidation state: in a salt it's usually smaller, and in an alloy it also counts how the atoms share the space.", "Our own script averages the atoms' charges, and gives any maximum of the density on a bond between two like atoms of a non-metal or metalloid to those atoms.", "The remaining notes are on the crystal's structure and ground state.", "A real form can lie above another if it is made at high pressure or temperature. DFT can also misrank two forms, as r²SCAN puts rutile above anatase, and hcp Co above bcc.", "The gap in r²SCAN is typically 20 to 30% too narrow, by our tests."], "values": {"mean_charges_e": {"Mg": 1.75, "Si": 3.31, "O": -1.7}, "mean_basin_volumes_Å3": {"Mg": 4.4, "Si": 2.9, "O": 13.5}}, "structure": {"origin_choice": 2, "cell": {"a": 8.061}, "sites": [["Mg", "16c", 0, 0, 0], ["Si", "8b", 0.375, 0.375, 0.375], ["O", "32e", 0.2558, 0.2558, 0.2558]], "relaxed_in": "r²SCAN", "starting_structure": "a calculated one from the Materials Project"}, "ground_state": {"method": "r²SCAN", "program": "our DFT code", "energy_above_hull_meV_per_atom": 55, "magnetic_order": "none"}, "notes_on_the_results": {"notes": ["The remaining notes are on the crystal's structure and ground state.", "The crystal lies 55 meV per atom above another structure of this formula, a measured one (COD 9014297) in space group Pnma."]}, "run_times": {"this_property": ["Our DFT code, r²SCAN single point with Bader charges (14 atoms, 7×7×7 k-mesh): 11 s on 4 vCPUs (Intel Xeon)."]}}